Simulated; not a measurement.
{"formula": "KSb2Se4", "space_group": "P-1", "property": "refractive index and optical absorption", "method": {"name": "r²SCAN+rVV10 by independent particles, moved to HSE06's gap, without excitons, local fields, phonons or spin–orbit coupling", "program": "dft", "known_error": "In our tests on 54 crystals with direct gaps over 1.2 eV, it missed the refractive index measured below the gap by 3% on average, while Abbe numbers were about a quarter too high, and absorption near the edge was often only half the measured."}, "notes": ["If p, d or f levels of Sb form a band edge, spin–orbit coupling mixes them, which can brighten a weak or forbidden transition, though not one that parity forbids, and can shrink the spread between polarisations.", "The onsets share the error of HSE06's gap. In our tests on 150 semiconductors to which it gave 1 to 4 eV, HSE06 missed the measured gap by 0.3 eV on average, and was up to about 1 eV too narrow in ionic ones.", "Coordinates of k are in the reciprocal axes of the conventional cell.", "The remaining notes are on the crystal's structure and ground state.", "The gap in r²SCAN+rVV10 is typically 20 to 30% too narrow, by our tests."], "caution": "Some of these results are doubtful; see the notes after them.", "values": {"refractive_index_at_long_wavelengths": 3.14, "electronic_permittivity": 9.85, "refractive_index_at_589_nm": 4.09, "refractive_index_at_589_nm_by_polarisation": {"at 10° from a": 3.54, "at 36° from c": 4.03, "at 33° from b": 4.64}, "birefringence_at_long_wavelengths": 0.504, "birefringence_at_589_nm": 1.097, "abbe_number": null, "onset_of_direct_absorption_at_1_per_μm_eV": 2.01, "onset_above_band_gap_eV": 0.4, "onset_of_direct_absorption_at_10_per_μm_eV": 2.19, "direct_absorption_at_589_nm_per_μm": 6.1, "efficiency_of_an_ideal_solar_cell_0.5_μm_thick_by_direct_absorption_percent": 17.2}, "structure": {"cell": {"a": 6.476, "b": 7.001, "c": 9.464, "alpha": 81.12, "beta": 84.72, "gamma": 74.46}, "sites": [["K", "2i", 0.1849, 0.1874, 0.0637], ["Sb", "2i", 0.1579, 0.1855, 0.5484], ["Sb", "2i", 0.4398, 0.6002, 0.6686], ["Se", "2i", 0.0852, 0.4913, 0.7211], ["Se", "2i", 0.2207, 0.8558, 0.3777], ["Se", "2i", 0.3182, 0.9348, 0.7786], ["Se", "2i", 0.392, 0.5988, 0.086]], "relaxed_in": "r²SCAN+rVV10", "starting_structure": "a calculated one from the Materials Project"}, "ground_state": {"method": "r²SCAN+rVV10", "program": "dft", "energy_above_hull_meV_per_atom": 0, "magnetic_order": "none"}, "notes_on_the_results": {"notes": ["Every transition is moved up by 0.44 eV, which makes the least direct gap 2.01 eV, as in HSE06. The band gap in HSE06 is 1.61 eV, and without phonons nothing is absorbed between the two.", "The transition across r²SCAN+rVV10's least direct gap, at a point near k = (−0.24, 0.3, 0.01), is weak: its Kane energy 2|p|²/m is 0.79 eV, as a mean over polarisations. The first transition at that point whose mean Kane energy is 1 eV or more lies 0.84 eV higher.", "Some polarisation reaches 1 per μm at 2.01 eV, and at 2.11 eV all of them do, a spread of 0.10 eV. The first polarisation lies at 13° from b and the last at 43° from a, 89° apart.", "Up to 9 eV, the mean ε₂, smoothed, has a peak of 16 at 3.4 eV.", "Light of 589 nm lies above the direct gap, so the index there is the real part of a complex one, which we haven't tested and which can change fast with the wavelength. The mean index rises by 0.4142 from 656 to 486 nm, for an Abbe number of 7.5, which doesn't count, since the crystal absorbs at or near those wavelengths.", "Sunlight (AM1.5G) offers 25.1 mA/cm² above the band gap of 1.61 eV, of which a film 500 nm thick on a mirror, with no reflection at its front, absorbs 14.4 by direct transitions. With only the radiative loss of a perfect absorber with that gap, a film's efficiency would be 17.2%. With so indirect a gap a real film also absorbs with a phonon's help, as silicon does, and could be far more efficient."]}, "run_times": {"this_property": ["HSE06 single point with band energies (14 atoms, 48 k-points, bands at 9 k-points): 76 s on 32 vCPUs (Intel Xeon).", "r²SCAN+rVV10 single point with independent-particle optics, 2 runs (14 atoms, 48 k-points): 21 s (1 k-point for the optics, 27 empty bands) and 10 min (72 empty bands) on 16 vCPUs (AMD EPYC).", "Together these used 3.4 vCPU-hours."]}}